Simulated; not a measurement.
{"formula": "LiBaEuO3", "space_group": "Cmcm", "property": "relaxed structure and formation energy", "method": {"name": "r²SCAN", "program": "dft", "known_error": "On oxides and halides in our tests, it missed measured formation enthalpies by 0.07 eV per atom and volumes by 1% on average. Its competing phases and elements may have used any of our builds. Put on one zero, their energies agreed within 0.13 meV per atom in nine of ten, but about one magnetic run in fifty ended in another state."}, "notes": ["A learned potential took the relaxation's first steps, and DFT finished it. No distortion of lower symmetry was looked for, except any that an order of spins or orbitals brings, so the crystal may be unstable against one.", "The hull is built from a list of measured and predicted phases of these elements, in the same method. Most of those were relaxed by a learned potential and then loosely by DFT, which in a few left the potential's cell as it was.", "A label such as O1 counts that element's sites, in the structure's order.", "Our list of phases has no other structure of this formula, so none was compared.", "r²SCAN puts Eu's filled 4f levels too high, which narrows the gap of a compound of divalent Eu or closes it, and its volume can be 5% too small. It also binds trivalent Eu too weakly, by about 0.6 eV for each Eu atom beyond its usual error, in our test against measurement.", "Beside the open 4f shell of trivalent Ce, Eu or Yb, the gap in r²SCAN usually opens at the 4f levels, and was 4 to 8 times too narrow in our tests on five oxides.", "r²SCAN can choose the wrong magnetic order, or give one to a crystal that really has none."], "caution": "Some of these results are doubtful; see the notes after them.", "structure": {"cell": {"a": 3.552, "b": 11.474, "c": 8.964}, "sites": [["Li", "4c", 0, 0.4708, 0.25], ["Ba", "4c", 0, 0.744, 0.25], ["Eu", "4a", 0, 0, 0], ["O", "4c", 0, 0.0593, 0.25], ["O", "8f", 0, 0.3801, 0.0737]], "relaxed_in": "r²SCAN", "before_relaxation": {"source": "a guess, made by putting other elements into another crystal's structure, and relaxing or resizing it with learned potentials", "space_group": "Cmcm", "cell": {"a": 3.546, "b": 11.582, "c": 8.879}, "sites": [["Li", "4c", 0, 0.4707, 0.25], ["Ba", "4c", 0, 0.7432, 0.25], ["Eu", "4a", 0, 0, 0], ["O", "4c", 0, 0.0596, 0.25], ["O", "8f", 0, 0.3797, 0.0728]]}}, "values": {"formation_energy_eV_per_atom": -2.743, "energy_above_hull_meV_per_atom": 0, "cohesive_energy_eV_per_atom": 5.13, "band_gap_eV": 0.37, "gap_is_direct": false, "least_direct_gap_eV": 0.56, "density_g_per_cm3": 6.26, "volume_Å3_per_atom": 15.22, "magnetic_order": "ferromagnetic", "kind_of_order_is_decided_in_this_method": false, "net_moment_μB_per_formula_unit": 6.0, "dimensions_of_bonding": 3, "is_polar": false, "nearest_neighbours_Å": {"Li–O": 1.89, "Eu–O": 2.34, "Ba–O": 2.77}, "neighbours": {"Li": "4 O (2 at 1.89 and 2 at 2.05 Å) [LiO₄ tetrahedron, angles 106 to 121°]", "Ba": "8 O (2 at 2.77, 4 at 2.84 and 2 at 3.23 Å) and 3 Li (1 at 3.13 and 2 at 3.15 Å) [1 more O at 3.62 Å]", "Eu": "6 O at 2.34 Å [EuO₆ octahedron, angles 81 to 99°]", "O1": "2 Li at 2.05 Å (121° apart), 2 Eu at 2.34 Å and 2 Ba at 2.77 Å", "O2": "1 Li at 1.89 Å, 2 Eu at 2.34 Å and 3 Ba (2 at 2.84 and 1 at 3.23 Å)"}, "shortest_distances_of_other_pairs_Å": {"Li–Eu": 2.88, "Li–Li": 3.55, "Ba–Ba": 3.55, "Eu–Eu": 3.55, "Ba–Eu": 3.69}, "lowest_mixture_of_other_formulas": [{"formula": "BaEu2O4", "space_group": "Pnma", "share_of_atoms": 0.583, "formation_energy_eV_per_atom": -3.057, "structure_is_from": "the Materials Project"}, {"formula": "Li2O", "space_group": "Fm-3m", "share_of_atoms": 0.25, "formation_energy_eV_per_atom": -1.982, "structure_is_from": "the Materials Project"}, {"formula": "BaO", "space_group": "Fm-3m", "share_of_atoms": 0.167, "formation_energy_eV_per_atom": -2.759, "structure_is_from": "the Materials Project"}], "energy_above_that_mixture_meV_per_atom": -4}, "notes_on_the_results": {"notes": ["Through its 4 O, Li shares edges with 3 Ba and 4 Eu, and corners with 2 Li (Li–O–Li 121°) and 4 Ba. Through its 8 O, Ba shares faces with 2 Ba, edges with 3 Li, 4 Ba and 6 Eu, and corners with 4 Li and 4 Eu. Through its 6 O, Eu shares edges with 4 Li, 6 Ba and 2 Eu, and corners with 4 Ba and 2 Eu (Eu–O–Eu 146°).", "The formation energy is relative to bcc Li, bcc Ba, distorted bcc Eu (antiferromagnetic in r²SCAN) and O₂ molecules.", "The relaxed crystal is itself among the listed phases, one built by analogy with a form of LiBaYO₃.", "Its Eu has a moment of about 6 μB, which marks it as trivalent, or nearly so. The real trivalent ion has no moment in its ground state, since its orbital moment, which is left out here, cancels its spin. r²SCAN also puts its one empty majority-spin 4f level at or just above the Fermi level, which closes any real gap or makes it far too narrow.", "The magnetic order is undecided, since the lowest states are too close to rank with confidence.", "The band gap is indirect, from the zone-boundary point k = (0, 1, 0) to a point near k = (0.4, 0, 0.25). Both edges of the gap belong to the majority spin. The least direct gap within one spin lies at the zone-boundary point k = (0, 1, 0). Here k is in the reciprocal axes of the conventional cell."]}, "run_times": {"relaxation_and_ground_state": ["The learned potential PET-OMat, first guess at the structure, which DFT may not use (12 atoms): 11 s on 4 vCPUs (Intel Xeon).", "r²SCAN single point, 9 runs (spin-polarised): from 9 s (12 atoms, 80 k-points, light settings) to 20 s (24 atoms, 40 k-points, light settings) on 4 vCPUs (Intel Xeon), summing to 2.1 min.", "r²SCAN single point, 9 runs (spin-polarised): from 8 s (24 atoms, 48 k-points, light settings) to 37 s (24 atoms, 160 k-points) on 16 vCPUs (Intel Xeon), summing to 3.0 min.", "r²SCAN relaxation (12 atoms, 120 k-points, spin-polarised, 6 steps): 14 s on 16 vCPUs (Intel Xeon).", "r²SCAN single point with band energies, 3 runs (12 atoms, 320 k-points, spin-polarised): from 8 s (bands at 7 k-points) to 26 s (bands at 141 k-points) on 16 vCPUs, summing to 53 s.", "Together these used 74 vCPU-minutes."]}}